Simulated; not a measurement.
{"formula": "La2ScMg", "space_group": "P4/mmm", "property": "optical response and colour of a metal", "method": {"name": "r²SCAN", "program": "dft", "known_error": "In our tests on 21 metals, its reflectance near 633 nm missed the measured one by 4 percentage points in the median, but by 19 to 28 in copper, TiN and AuAl₂, and in an earlier test by 38 in VN."}, "notes": ["The spectrum is that of independent particles, without local fields or spin–orbit coupling. The free electrons' damping isn't calculated, but taken as 0.1 eV. The transitions between bands are smeared by 0.1 eV, and their lifetimes, which would smooth peaks and dips, are left out.", "A reflectance is a flat surface's at normal incidence, and the colour is that of its mirror reflection in daylight. They and ε are means over polarisations. The film is free-standing and has that mean ε, and the sunlight is AM1.5G. The sphere is far smaller than the wavelength, and a value for a range is a mean over photon energy. The dip is the lowest clear local minimum from 390 to 750 nm, and its place is only rough.", "r²SCAN misplaces the f levels of La, so the transitions from or to them are unreliable.", "The lowest plasmon is taken as the first energy at which ε₁ rises through zero with an ε₂ under 2, or under 5 if that zero is sharp. The strongest peak of energy loss can lie far higher. Over 8 eV ε₁ often grazes zero, so the plasmon can be many eV wide, and another zero could have counted. Its energy hasn't been tested against measurement."], "structure": {"cell": {"a": 5.709, "c": 3.813}, "sites": [["La", "2e", 0, 0.5, 0.5], ["Sc", "1a", 0, 0, 0], ["Mg", "1c", 0.5, 0.5, 0]], "relaxed_in": "r²SCAN", "starting_structure": "a calculated one from the Alexandria database"}, "values": {"unscreened_plasma_energy_of_free_electrons_eV": 3.53, "polarisation_of_plasmon_and_onset": "none, as they are those of the mean ε", "lowest_plasmon_eV": 10.59, "interband_onset_eV": null, "reflectance_percent": {"450 nm": 58, "550 nm": 59, "633 nm": 65, "650 nm": 66}, "permittivity_at_633_nm": {"ε1": -10, "ε2": 20}, "dip_in_reflectance": {"wavelength_nm": 480, "reflectance_percent": 53}, "interband_ε2": {"0.5 eV": 65, "0.75 eV": 45, "1 eV": 36, "1.25 eV": 26, "1.5 eV": 28, "2 eV": 18, "3 eV": 11, "5 eV": 3.1}, "plasmonic_quality_−ε1/ε2_at_633_nm": 0.52, "colour_CIELAB": {"L*": 82, "a*": 5, "b*": 2, "C*": 5}, "sunlight_absorbed_by_an_opaque_piece_percent": 37, "daylight_through_a_10_nm_film_percent": 27, "width_of_hyperbolic_range_eV": 0.0, "absorption_of_a_small_sphere_in_water_um2_per_um3": {"400 to 700 nm": 17, "700 to 1350 nm": 4.9}, "mean_interband_ε2_from_800_to_2500_nm": 37}, "ground_state": {"method": "r²SCAN", "program": "dft", "energy_above_hull_meV_per_atom": 68, "magnetic_order": "none"}, "notes_on_the_results": {"notes": ["The free electrons' plasma energy is 3.53 eV (3.5 across c and 3.6 along c). The mean ε₁ first rises through zero at 1.41 eV, but with an ε₂ of 26 that is too damped to count as a plasmon. The lowest zero that is sharp, or has little loss, is the plasmon at 10.59 eV.", "Up to 8 eV, the mean ε₂ of the transitions between bands has a local peak of 3.6 at 5.9 eV. It is already over 1 at 0.3 eV, the lowest energy that is looked at, so no onset is given. A clear window, in which it stays under 1 just above the plasmon, is looked for only where the plasmon lies under 5 eV.", "The absorption of a small sphere of it in water has no strong, clear peak between 0.5 and 5 eV, but rises to 166 μm² per μm³ by 5 eV. The sphere's plasmon needs ε₁ near −3.5 and a small ε₂.", "From 1.39 eV to 1.56 eV, ε₁ is negative for one polarisation and positive for another. But to count as hyperbolic it has to be larger in size than ε₂ in both, and no such range is 0.05 eV wide. Within that stretch it comes nearest at 1.49 eV, where ε is 1.8 + 28i across c and −1.8 + 27i along c."]}, "run_times": {"this_property": ["r²SCAN single point with independent-particle optics (4 atoms, 504 k-points, 252-point k-mesh for the optics, 86 bands, k·p interpolation between the k-points): 44 s on 4 vCPUs (Intel Xeon)."]}}